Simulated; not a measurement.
{"formula": "BiS2", "space_group": "C2/m", "property": "self-trapping of a carrier as a small polaron", "of": {"carrier": "hole"}, "method": {"name": "r²SCAN+rVV10 supercell at one k-point, searched from several distortions in PBEsol, with the carrier's self-interaction avoided by taking its energy from an orbital of the distorted, neutral cell and its forces from a run with a twentieth of it, and corrected for the cell's size", "program": "VASP 6.6.1, with our DFT code for the permittivities, and pydefect 0.10.1 for the correction", "known_error": "In 34 cases in oxides and halides, of which only three were free holes, it agreed with measurement on whether a carrier traps itself."}, "notes": ["The values leave out spin–orbit coupling.", "The remaining notes are on the crystal's structure and ground state.", "Without spin–orbit coupling, the gap in r²SCAN+rVV10 of a compound of Pb, Bi or Po can be far wider than the real one, as it is in PbTe and Bi₂Te₃.", "With spin–orbit coupling a gap in r²SCAN+rVV10 is usually too narrow, so it needn't be nearer the real one than the gap without."], "structure": {"cell": {"a": 15.835, "b": 4.021, "c": 11.403, "beta": 127.46}, "sites": [["Bi", "4i", 0.1053, 0, 0.3844], ["Bi", "4i", 0.203, 0, 0.1047], ["S", "4i", 0.1565, 0, 0.8409], ["S", "4i", 0.2866, 0, 0.6509], ["S", "4i", 0.4229, 0, 0.4653], ["S", "4i", 0.4642, 0, 0.052]], "relaxed_in": "r²SCAN+rVV10", "starting_structure": "a calculated one from the Materials Project"}, "values": {"trapping_energy_eV": 0.0}, "ground_state": {"method": "r²SCAN+rVV10", "program": "our DFT code", "energy_above_hull_meV_per_atom": 11, "magnetic_order": "none"}, "notes_on_the_results": {"notes": ["The supercell has 48 atoms, and its images lie 10.0 Å apart. In that cell, at one mean-value k-point, away from Γ, VASP relaxed eight starting distortions with PBEsol, and then with r²SCAN+rVV10 the two lowest that stayed localised and the likeliest that didn't. In r²SCAN+rVV10, at that k-point, the undistorted cell's highest filled orbital is 74% on S and 26% on Bi, counting only what lies within spheres about the atoms. The hole's level is the energy of the highest filled orbital of the distorted, neutral cell.", "A localised hole is only metastable, and costs 0.17 eV more than a free one at the valence-band top. So the trapping energy is given as 0. Its level lies 0.26 eV above that edge, and the distortion costs 0.43 eV.", "The carrier is shared by two S that were already bonded, and hold 31% of its orbital each. Their bond shortens from 2.07 to 2.00 Å. The first S's 2 bonds to Bi, of 2.91 Å, lengthen by between 0.06 and 0.28 Å.", "These energies already include pydefect's correction for the cell's small size, mostly for the ions' polarisation beyond it. It lowers the hole's energy by 0.14 eV and deepens its level by 0.26 eV, but those parts depend on the supercell, and only the totals belong to the crystal. The correction uses a high-frequency permittivity of 9.3 to 13.3 by axis, and a static permittivity of 18 to 112 by axis.", "A starting distortion around a single atom was calculated for S, and for no other element. A lower state may have been missed, since the starting structures covered three of the four sites of S and none of the two sites of Bi."]}, "run_times": {"this_property": ["Our DFT code, r²SCAN single point, 2 runs (12 atoms): 6 s (40 k-points) and 11 s (135 k-points) on 4 vCPUs.", "Our DFT code, r²SCAN single point with band energies, 3 runs (12 atoms, 40 k-points): from 6 s (bands at 63 k-points) to 8 s (bands at 87 k-points) on 16 vCPUs (AMD EPYC), summing to 21 s.", "Our DFT code, r²SCAN single point with band energies (12 atoms, 40 k-points, bands at 26 k-points): 11 s on 4 vCPUs (AMD EPYC).", "Our DFT code, r²SCAN DFPT Γ-point phonons, permittivity and Born charges with their ground state (12 atoms, 60 k-points, further k-points of its own for the field's response): 75 s on 16 vCPUs (AMD EPYC).", "Our DFT code, r²SCAN DFPT Γ-point phonons with their ground state (12 atoms, 240 k-points): 70 s on 16 vCPUs (AMD EPYC).", "pydefect, finite-size charge corrections, 9 runs: 3 to 6 s each on 4 vCPUs (AMD EPYC), summing to 40 s."]}}